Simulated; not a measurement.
{"formula": "Ba5Ca3", "space_group": "P4/mmm", "property": "plasma frequency and Fermi velocity", "method": {"name": "r²SCAN", "program": "The DFT code and BoltzTraP2 26.3.1", "known_error": "In our tests on 28 metals, its plasma frequencies missed the measured ones by 13% in the median and were mostly too high, most of all in the magnets Fe and FeSn, at 1.7 and 2.6 times the measured."}, "notes": ["BoltzTraP2 interpolated the bands from 2000 irreducible k-points. The sums over the Fermi surface are at 300 K, without spin–orbit coupling. The plasma frequency is Drude's, unscreened. All electrons are taken to have one mean free path λ, which isn't calculated. Correlations that make electrons heavier are left out.", "These are the figures of the magnetic order that is given, and can change much with that order."], "caution": "The crystal's structure or ground state is in some doubt; see the notes after the results.", "values": {"plasma_frequency_eV": 1.53, "rms_fermi_velocity_1e5_m_per_s": 2.68, "resistivity_times_mean_free_path_1e-16_ohm_m2": 62.6, "lowest_plasma_frequency_eV": 1.46, "highest_plasma_frequency_eV": 1.65, "resistivity_times_mean_free_path_along_best_axis_1e-16_ohm_m2": 56.8, "resistivity_times_mean_free_path_along_worst_axis_1e-16_ohm_m2": 66.0, "spin_polarisation_of_current_percent": 19}, "structure": {"cell": {"a": 4.813, "c": 20.034}, "sites": [["Ba", "1a", 0, 0, 0], ["Ba", "2g", 0, 0, 0.2367], ["Ba", "2h", 0.5, 0.5, 0.3815], ["Ca", "1b", 0, 0, 0.5], ["Ca", "2h", 0.5, 0.5, 0.1186]], "relaxed_in": "r²SCAN", "starting_structure": "a calculated one from the Alexandria database"}, "ground_state": {"method": "r²SCAN", "program": "dft", "energy_above_hull_meV_per_atom": 13, "magnetic_order": "ferromagnetic", "kind_of_order_is_decided_in_this_method": false}, "notes_on_the_results": {"notes": ["The plasma frequency is 1.46 eV in the ab plane and 1.65 along c, with a root mean square of 1.53.", "The resistivity times λ is 66.0 × 10⁻¹⁶ Ω m² in the ab plane and 56.8 along c, with a harmonic mean of 62.6.", "The mean plasma frequency is 1.18 eV for the majority spin and 0.98 eV for the minority spin, which add in squares. In these sums the two spins have 0.38 and 0.34 states per eV and atom, with root-mean-square velocities of 2.84 and 2.50 × 10⁵ m/s. With one relaxation time, the current's spin polarisation is 19%, in favour of the majority spin.", "The remaining notes are on the crystal's structure and ground state.", "The magnetic order is undecided, since no order with opposed spins was tried. DFT often gives a metal weak moments that the real one lacks, so this one's may not be real."]}, "run_times": {"this_property": ["r²SCAN single point with band energies, 12 runs (8 atoms, 200 k-points, spin-polarised): from 37 s (bands at 30 k-points) to 1.8 min (bands at 320 k-points) on 16 vCPUs (AMD EPYC), summing to 14 min.", "BoltzTraP2, band interpolation and Boltzmann transport, 6 runs (8 atoms): from 3 s (20 bands, 63 irreducible k-points) to 35 s (20 bands, 2,000 irreducible k-points) on 4 vCPUs (AMD EPYC), summing to 63 s.", "Together these used 3.7 vCPU-hours."]}}